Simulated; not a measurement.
{"formula": "C8H10K4O13", "space_group": "C2", "property": "spin–orbit splittings at the band edges", "method": {"name": "r²SCAN with spin–orbit coupling", "program": "dft", "known_error": "In our tests on 11 semiconductors with no atom heavier than tellurium, r²SCAN's split-off energies were typically 5% under the measured ones (in Carrier and Wei, arXiv:cond-mat/0403409), while its gaps are usually too narrow, and its spin splittings have had only one test against measurement (Sakano et al., arXiv:1205.3005)."}, "notes": ["The bands, and so the gap, were made self-consistent with spin–orbit coupling, with no atom moved.", "Coordinates of k are in the reciprocal axes of the conventional cell.", "The remaining notes are on the crystal's structure and ground state.", "The gap in r²SCAN+rVV10 is typically 20 to 30% too narrow, by our tests."], "values": {"r²SCAN_gap_without_the_coupling_eV": 5.01, "r²SCAN_gap_with_the_coupling_eV": 5.01, "valence_top_at": "zone-boundary point k = (1, 0, −0.5)", "conduction_bottom_at": "zone-boundary point k = (0, 0, 0.5)", "valence_spin_splitting_meV": 0, "valence_spin_splitting_coefficient_α_eV_Å": "under 0.05", "conduction_spin_splitting_meV": 0, "conduction_spin_splitting_coefficient_α_eV_Å": "under 0.05"}, "structure": {"cell": {"a": 15.364, "b": 4.975, "c": 12.489, "beta": 127.84}, "sites": [["K", "4c", 0.1203, 0, 0.3873], ["K", "4c", 0.16, 0.4742, 0.1581], ["H", "4c", 0.0266, 0.9735, 0.9642], ["H", "4c", 0.0163, 0.4726, 0.599], ["H", "4c", 0.1123, 0.9523, 0.6303], ["H", "4c", 0.1424, 0.2594, 0.8114], ["H", "4c", 0.2048, 0.947, 0.0246], ["C", "4c", 0.0582, 0.5706, 0.8336], ["C", "4c", 0.0948, 0.5778, 0.669], ["C", "4c", 0.1417, 0.4799, 0.8114], ["C", "4c", 0.1687, 0.5019, 0.6299], ["O", "2a", 0, 0.0955, 0], ["O", "4c", 0.0379, 0.4811, 0.2478], ["O", "4c", 0.0762, 0.8583, 0.6625], ["O", "4c", 0.0896, 0.7352, 0.9283], ["O", "4c", 0.1816, 0.2556, 0.6205], ["O", "4c", 0.2108, 0.6902, 0.6089], ["O", "4c", 0.2485, 0.5857, 0.9072]], "relaxed_in": "r²SCAN+rVV10", "starting_structure": "a measured one from the Crystallography Open Database"}, "ground_state": {"method": "r²SCAN+rVV10", "program": "dft", "energy_above_hull_meV_per_atom": 124, "magnetic_order": "none"}, "notes_on_the_results": {"notes": ["Without the coupling, neither edge is a threefold level that lies clear of the other bands, so no split-off energy is given.", "Spins at the valence edge: the band's two branches lie within 1 meV of each other. Near the zone-boundary point k = (1, 0, −0.5) they have no splitting that is linear in k, or one with a coefficient under 0.05 eV Å.", "Spins at the conduction edge: the band's two branches lie within 1 meV of each other. Near the zone-boundary point k = (0, 0, 0.5) they have no splitting that is linear in k, or one with a coefficient under 0.05 eV Å."]}, "run_times": {"this_property": ["r²SCAN single point (35 atoms, 30 k-points): 21 s on 4 vCPUs (AMD EPYC).", "r²SCAN single point (35 atoms, 108 k-points): 15 s on 16 vCPUs (AMD EPYC).", "r²SCAN single point with band energies, 2 runs (35 atoms, 30 k-points): 19 s (bands at 36 k-points) and 24 s (bands at 82 k-points) on 16 vCPUs (AMD EPYC).", "r²SCAN+SOC single point with band energies (35 atoms, 30 k-points, with a search for the band edges over many further k-points): 1.7 min on 16 vCPUs (AMD EPYC).", "Together these used 44 vCPU-minutes."]}}